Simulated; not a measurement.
{"formula": "TiSn2", "space_group": "Fddd", "property": "Mössbauer parameters", "of": {"nucleus": "119Sn"}, "method": {"name": "r²SCAN", "program": "dft", "known_error": "In our tests its isomer shifts missed 27 measured ones by 0.12 mm/s on average, and its splittings were typically a quarter off, and too large for tin(II)."}, "notes": ["The parameters are for atoms at rest. Velocities are for the γ ray of 23.87 keV. The splitting has the sign of eQVzz, for the excited level's tabulated quadrupole moment Q of −132 mb (Stone, IAEA, INDC(NDS)-0833, 2021). A site's number counts its element's sites in the structure's order.", "The isomer shift is against CaSnO₃ or SnO₂, from the density at the nucleus by a straight line that is fitted to the measured shifts of 27 sites. How well it ranks similar crystals hasn't been tested.", "Spin–orbit coupling is left out, which can move the gradients at and beside Sn. In our tests it moved some heavy elements' by next to nothing, and Bi's in Bi₂Se₃ by over half.", "Where the asymmetry is near 1, the signs and Vzz's axis say little.", "The remaining notes are on the crystal's structure and ground state.", "r²SCAN puts grey tin, the reference for Sn, about 0.1 eV per atom too far below white tin, the metal (against the real difference in Mehl et al., arXiv:2010.07168). So a metal's formation energy can be about 0.1 eV too high for each Sn atom, as our fit to measured intermetallics also finds, with a wide scatter. That changes its energy above the hull only where elemental Sn is a competing phase."], "caution": "The crystal's structure or ground state is in some doubt; see the notes after the results.", "structure": {"origin_choice": 2, "cell": {"a": 5.68, "b": 9.809, "c": 19.318}, "sites": [["Ti", "16g", 0.125, 0.125, 0.2531], ["Sn", "16f", 0.125, 0.2924, 0.125], ["Sn", "16g", 0.125, 0.125, 0.5313]], "relaxed_in": "r²SCAN", "starting_structure": "a calculated one from the Alexandria database"}, "values": {"sites": {"Sn1": {"isomer_shift_mm_per_s": 2.22, "quadrupole_splitting_mm_per_s": 2.44, "Vzz_1e21_V_per_m2": -28.4, "asymmetry": 0.48, "Vzz_axis": "at 20° to its shortest bond (to Ti)"}, "Sn2": {"isomer_shift_mm_per_s": 2.28, "quadrupole_splitting_mm_per_s": 3.01, "Vzz_1e21_V_per_m2": -32.2, "asymmetry": 0.91, "Vzz_axis": "at 30° to its shortest bond (to Ti)"}}, "mean_isomer_shift_mm_per_s": 2.25}, "ground_state": {"method": "r²SCAN", "program": "dft", "energy_above_hull_meV_per_atom": 42, "magnetic_order": "none"}, "notes_on_the_results": {"notes": ["By Löwdin's projections, Sn1's valence shell holds 1.52 s and 2.66 p electrons, of which the p orbital along the axis of Vzz holds 1.09 electrons, and the two across it 0.79 each on average; Sn2's valence shell holds 1.53 s and 2.67 p electrons, of which the p orbital along the axis of Vzz holds 1.13 electrons, and the two across it 0.77 each on average. These counts move charge from anions to cations, so they compare only between sites with like neighbours, and to about 0.03 electron. In our tests such counts followed large changes of a gradient, but not always those of about 10%. In a few test crystals an s electron was worth about +3.6 mm/s of shift, and a p electron −0.4.", "The remaining notes are on the crystal's structure and ground state.", "Only estimates put some other structures of this formula higher, so one may still be lower. They rest partly on a stored DFT result in the DFT code's r²SCAN+rVV10, shifted by a fit to the scale of the DFT code's r²SCAN, and partly on structures that a learned potential relaxed, and DFT didn't."]}, "run_times": {"this_property": ["r²SCAN single point with electric field gradients, 2 runs (12 atoms): 11 s (324 k-points) and 15 s (768 k-points) on 16 vCPUs (AMD EPYC).", "r²SCAN single point (12 atoms, 324 k-points): 14 s on 16 vCPUs (AMD EPYC).", "Together these used 11 vCPU-minutes."]}}